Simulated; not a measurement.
{"material": "amorphous SiO₂/largely crystalline HfO₂ with an oxide layer of 50% Be and 50% Y", "family": "dipole layers between amorphous silica and largely crystalline hafnia", "design": {"dopant": "Be", "codopant": "Y", "share": 50}, "added_cations_1e14_per_cm2": {"Be": 3.63, "Y": 3.63}, "method": "Learned potentials made this structure. NEP89 quenched the two films, and PET-MAD relaxed them, and then, with every mass set to 25 u, melted the middle of the stack at 5000 K, held it at 3200 K for 4.5 ps, cooled it to 1400 K in 9 ps and then to 100 K, and relaxed it. r²SCAN at 500 eV (PAW, Γ point, dipole correction) then relaxed it for up to 12 steps, towards 0.12 eV/Å. Atoms tagged 0 stayed where the potentials put them, and those tagged 2 moved as one body. The undoped stacks' and crystalline oxides' values were calculated beforehand in the DFT code, with the same PAW files. A threshold shift is the vacuum step of a blank, which is the same stack with a layer of HfO₂, less this stack's.", "check_against_measurements": "This method missed its check: for six elements, differences between mean shifts were 0.32 V off, where 0.25 was allowed and predicting no change gives 0.44. That supports a large change's direction, and not its size. The other quantities are unchecked. No measured shift was compared for Be. Measured with Y alone, in other stacks: −0.14 V for 0.1 nm of its oxide, and −0.22 V for 0.7 nm (Zheng et al., IEEE Transactions on Electron Devices, 2022).", "limits": "There is no silicon channel, gate metal or fixed charge, and the layer was put at the interface by hand. The potentials have no explicit long-range electrostatics. PET-MAD's energies favour large dipoles more than r²SCAN's do, so it probably exaggerates differences between layers. The slab's free faces can set its gap. The melt's height is fixed by an assumed volume for each oxide, which the added thickness mostly repeats.", "note": "This is one small glass. Its step scatters from glass to glass by 0.6 to 1.2 V, depending on the layer, so only the mean of many is a prediction. A state's shares are as the DFT code divides it among the atoms, and another division would give other shares.", "zero_of_the_shifts": "The blank only adds HfO₂ to HfO₂, which should shift nothing, yet its vacuum step lies 0.26 ± 0.05 V from that of the stack with no layer, for an unknown cause. So the zero of these shifts is unsure by about that much, and those from the blank were mostly more negative than the measured ones. This layer's mean shift is negative from the blank and positive from the stack with no layer, so the calculation doesn't show which way it moves a threshold.", "threshold_shift_of_all_cells_V": {"mean": -0.148, "standard_error": 0.07, "cells": 128, "mean_from_the_stack_with_no_layer": 0.117}, "r2SCAN": {"vacuum_step_hafnia_less_silica_eV": -2.381, "slab_gap_eV": 3.49, "highest_filled_state_shares": {"O": 0.94, "Si": 0.03, "Hf": 0.0, "Be": 0.02, "Y": 0.0}, "lowest_empty_state_shares": {"O": 0.4, "Si": 0.0, "Hf": 0.6, "Be": 0.0, "Y": 0.0}, "threshold_shift_V": 0.797, "largest_force_left_eV_per_angstrom": 1.106, "dopants": {"Be": {"effective_coordination_number": 2.85, "oxygen_bond_angstrom": 1.538, "share_of_its_oxygens_on_Si": 0.73, "share_of_its_oxygens_on_Hf": 0.36}, "Y": {"effective_coordination_number": 4.99, "oxygen_bond_angstrom": 2.26, "share_of_its_oxygens_on_Si": 0.74, "share_of_its_oxygens_on_Hf": 0.37}}, "Si_O_Si_bridges": 39, "oxygens_on_one_Si": 18, "O_O_bonds": 0}, "structure_from_the_learned_potentials": {"cell_angstrom": [10.5, 10.5, 28.0], "elements": "O O Si O O O O Si O O O Si O O O Si O Si Si O O O O O O O Si O Si Si O O O Si O O Si O Si O Si O O O O Si O O Si O Si O O O O Si O O Si O O Si Si O O Si Si O Si Si O O O Hf O Hf O Hf Hf Hf Hf Hf O O O O O Hf O O O O O O O Hf O Hf O Hf O Hf O O Hf O Hf O Hf O O O Hf O O O O Hf O O O O O Hf O Hf Hf O O O Hf O Hf O O O O Hf O Hf O O O O Be Y O O O O O O Be O Y O Be O Be Y O Y", "tags": "011101100111100111110100110110010101000001100110000011000111101100001101111222121222221211121211222122211122121111222122121211211211111122222121111111111111111111", "positions_angstrom": [[8.967, 6.445, 8.119], [8.343, 10.455, 10.303], [5.726, 3.15, 14.919], [4.759, 6.418, 9.97], [9.405, 0.626, 8.005], [9.724, 3.985, 12.84], [9.267, 4.822, 10.282], [9.169, 3.607, 6.25], [5.308, 5.463, 5.291], [8.208, 6.105, 12.399], [5.383, 6.912, 17.04], [2.043, 6.819, 13.262], [5.169, 6.449, 12.582], [7.286, 8.563, 7.882], [1.901, 3.538, 7.532], [0.322, 3.225, 13.738], [10.446, 9.765, 13.273], [2.051, 4.366, 8.882], [9.634, 10.291, 9.393], [0.471, 0.146, 10.233], [4.008, 9.13, 7.371], [3.659, 4.58, 8.881], [6.119, 5.39, 7.724], [0.86, 5.498, 8.792], [3.277, 9.94, 10.092], [7.579, 0.854, 12.602], [3.455, 10.267, 8.367], [7.442, 3.49, 11.704], [3.495, 9.43, 14.159], [6.698, 5.622, 6.172], [3.082, 10.198, 5.21], [0.467, 6.758, 13.366], [2.336, 0.606, 7.543], [10.016, 0.176, 14.56], [7.866, 4.524, 5.825], [10.286, 1.743, 14.166], [9.377, 0.523, 6.378], [7.292, 7.122, 5.816], [1.704, 3.716, 5.929], [3.676, 7.601, 5.076], [1.979, 0.696, 5.948], [4.622, 9.897, 13.115], [5.618, 4.132, 17.543], [3.804, 6.419, 7.256], [4.608, 0.813, 8.89], [2.66, 3.234, 11.546], [5.66, 1.465, 11.058], [8.884, 2.026, 5.926], [8.414, 7.812, 8.793], [9.402, 3.874, 7.835], [4.685, 5.792, 8.447], [0.396, 0.261, 5.8], [1.748, 3.557, 10.253], [1.701, 3.094, 12.844], [2.661, 4.949, 5.366], [9.754, 5.168, 8.74], [0.123, 4.007, 5.568], [5.747, 2.395, 13.475], [6.673, 2.134, 12.16], [3.942, 4.224, 11.625], [7.7, 7.438, 10.152], [7.172, 8.71, 6.248], [8.65, 4.641, 11.783], [3.119, 1.635, 11.317], [8.358, 9.813, 5.88], [4.127, 9.036, 5.755], [3.829, 6.07, 5.673], [2.122, 2.226, 5.372], [4.191, 5.889, 11.459], [4.308, 0.849, 10.468], [5.762, 9.239, 5.582], [9.753, 8.724, 8.919], [9.146, 4.522, 17.246], [7.512, 3.214, 17.42], [6.366, 4.619, 14.904], [3.895, 9.446, 21.389], [0.394, 5.565, 22.869], [2.142, 1.61, 22.493], [3.948, 8.395, 17.476], [7.391, 4.202, 21.399], [5.607, 5.758, 18.737], [2.144, 6.862, 22.497], [9.134, 5.612, 20.918], [7.396, 8.01, 22.924], [9.131, 0.362, 20.906], [0.393, 8.008, 22.92], [3.943, 9.682, 19.232], [0.393, 4.199, 21.395], [7.368, 9.748, 19.367], [2.397, 9.911, 17.21], [9.024, 9.599, 17.577], [5.646, 8.332, 21.109], [2.145, 4.675, 17.058], [2.142, 5.611, 20.914], [3.725, 4.478, 19.177], [0.41, 8.631, 17.341], [7.391, 2.757, 22.922], [7.393, 9.448, 21.39], [9.14, 3.086, 21.106], [9.144, 5.773, 18.82], [9.142, 8.332, 21.106], [0.392, 9.447, 21.391], [7.388, 0.315, 22.864], [0.447, 10.296, 15.867], [7.543, 8.332, 16.98], [0.523, 9.754, 19.151], [9.139, 1.612, 22.492], [5.641, 3.086, 21.108], [2.175, 0.652, 18.794], [5.644, 5.614, 20.916], [4.079, 1.667, 18.564], [7.709, 8.759, 12.467], [0.348, 3.192, 17.464], [9.231, 2.0, 17.208], [3.895, 0.312, 22.862], [2.145, 3.083, 21.103], [0.393, 2.755, 22.915], [9.121, 0.619, 18.804], [5.64, 0.363, 20.904], [3.894, 8.007, 22.92], [7.436, 4.487, 19.269], [2.143, 8.332, 21.105], [9.486, 7.587, 16.261], [5.645, 6.861, 22.502], [5.826, 9.612, 17.21], [3.73, 3.276, 17.394], [5.641, 1.608, 22.492], [3.895, 6.986, 19.035], [7.253, 1.73, 18.755], [0.385, 0.315, 22.862], [5.733, 0.34, 18.827], [0.224, 7.032, 18.781], [2.107, 5.977, 18.753], [2.136, 7.405, 17.23], [0.732, 3.957, 15.149], [0.444, 1.786, 19.005], [7.39, 5.565, 22.88], [9.142, 6.863, 22.502], [3.89, 2.755, 22.922], [3.893, 4.199, 21.396], [2.14, 0.36, 20.91], [0.454, 4.46, 19.161], [3.893, 5.565, 22.871], [7.513, 6.932, 18.45], [1.914, 4.96, 15.433], [6.575, 10.011, 14.086], [2.656, 0.226, 14.605], [4.125, 8.521, 15.347], [7.016, 7.919, 15.057], [2.723, 5.944, 14.508], [2.003, 1.943, 17.005], [6.607, 2.19, 15.929], [8.003, 10.123, 11.691], [8.557, 10.122, 14.951], [5.288, 6.463, 14.734], [2.466, 8.444, 13.302], [7.62, 7.378, 11.614], [2.65, 6.392, 11.792], [1.943, 0.385, 15.972], [9.174, 7.748, 13.963], [4.184, 3.198, 15.469], [1.618, 10.257, 11.882]]}, "structure_after_r2SCAN": {"cell_angstrom": [10.5, 10.5, 28.0], "elements": "O O Si O O O O Si O O O Si O O O Si O Si Si O O O O O O O Si O Si Si O O O Si O O Si O Si O Si O O O O Si O O Si O Si O O O O Si O O Si O O Si Si O O Si Si O Si Si O O O Hf O Hf O Hf Hf Hf Hf Hf O O O O O Hf O O O O O O O Hf O Hf O Hf O Hf O O Hf O Hf O Hf O O O Hf O O O O Hf O O O O O Hf O Hf Hf O O O Hf O Hf O O O O Hf O Hf O O O O Be Y O O O O O O Be O Y O Be O Be Y O Y", "tags": "011101100111100111110100110110010101000001100110000011000111101100001101111222121222221211121211222122211122121111222122121211211211111122222121111111111111111111", "positions_angstrom": [[8.967, 6.445, 8.119], [8.037, 10.337, 10.08], [6.099, 3.201, 14.774], [4.967, 6.435, 9.9], [9.405, 0.626, 8.005], [9.969, 4.298, 12.703], [9.249, 4.909, 10.268], [9.169, 3.607, 6.25], [5.308, 5.463, 5.291], [8.223, 6.209, 12.472], [5.456, 7.326, 16.373], [2.252, 7.052, 12.835], [5.396, 6.467, 12.45], [7.286, 8.563, 7.882], [1.901, 3.538, 7.532], [0.553, 3.463, 13.503], [10.407, 9.932, 13.042], [2.05, 4.388, 8.86], [9.452, 10.309, 9.361], [0.116, 0.44, 10.267], [4.008, 9.13, 7.371], [3.647, 4.632, 8.922], [6.119, 5.39, 7.724], [0.86, 5.498, 8.792], [3.066, 9.925, 9.937], [7.736, 0.882, 12.392], [3.455, 10.267, 8.367], [7.573, 3.617, 11.822], [3.833, 9.723, 13.226], [6.698, 5.622, 6.172], [3.082, 10.198, 5.21], [0.674, 7.043, 12.96], [2.336, 0.606, 7.543], [10.126, 0.475, 14.244], [7.866, 4.524, 5.825], [10.366, 2.026, 13.838], [9.377, 0.523, 6.378], [7.292, 7.122, 5.816], [1.704, 3.716, 5.929], [3.676, 7.601, 5.076], [1.979, 0.696, 5.948], [4.795, 10.205, 11.951], [6.107, 4.911, 16.988], [3.804, 6.419, 7.256], [4.608, 0.813, 8.89], [2.862, 3.27, 11.405], [5.793, 1.814, 10.867], [8.884, 2.026, 5.926], [8.414, 7.812, 8.793], [9.402, 3.874, 7.835], [4.685, 5.792, 8.447], [0.396, 0.261, 5.8], [1.8, 3.589, 10.239], [1.941, 3.188, 12.733], [2.661, 4.949, 5.366], [9.754, 5.168, 8.74], [0.123, 4.007, 5.568], [6.049, 2.217, 13.505], [6.842, 2.19, 12.014], [4.152, 4.248, 11.549], [7.712, 7.394, 10.149], [7.172, 8.71, 6.248], [8.734, 4.787, 11.779], [3.251, 1.693, 11.156], [8.358, 9.813, 5.88], [4.127, 9.036, 5.755], [3.829, 6.07, 5.673], [2.122, 2.226, 5.372], [4.39, 5.891, 11.336], [4.522, 0.796, 10.551], [5.762, 9.239, 5.582], [9.749, 8.736, 8.991], [9.623, 5.235, 16.619], [7.966, 3.981, 16.875], [7.229, 4.357, 14.774], [4.419, 10.165, 20.737], [0.918, 6.284, 22.217], [2.666, 2.328, 21.841], [4.444, 9.041, 16.843], [7.915, 4.921, 20.747], [6.057, 6.526, 18.161], [2.668, 7.58, 21.845], [9.657, 6.331, 20.266], [7.919, 8.729, 22.272], [9.655, 1.08, 20.254], [0.917, 8.726, 22.268], [4.479, 10.414, 18.523], [0.917, 4.918, 20.743], [7.754, 10.414, 18.59], [3.001, 10.59, 16.45], [9.719, 10.286, 17.238], [6.17, 9.05, 20.456], [2.597, 5.29, 16.553], [2.666, 6.33, 20.262], [4.233, 5.227, 18.589], [0.975, 9.218, 16.941], [7.915, 3.476, 22.27], [7.917, 10.167, 20.738], [9.664, 3.804, 20.454], [9.638, 6.566, 18.09], [9.666, 9.05, 20.453], [0.916, 10.166, 20.739], [7.912, 1.034, 22.212], [0.839, 10.683, 15.327], [8.138, 9.187, 16.676], [1.288, 10.344, 18.584], [9.663, 2.33, 21.84], [6.165, 3.804, 20.456], [2.724, 1.312, 18.139], [6.168, 6.333, 20.264], [4.535, 2.44, 18.224], [7.719, 8.814, 12.375], [0.818, 3.852, 16.954], [9.634, 2.712, 16.591], [4.418, 1.031, 22.21], [2.669, 3.801, 20.451], [0.917, 3.474, 22.263], [9.557, 1.451, 18.229], [6.164, 1.081, 20.252], [4.418, 8.725, 22.268], [8.004, 5.203, 18.609], [2.667, 9.051, 20.453], [9.93, 8.036, 16.162], [6.169, 7.58, 21.85], [6.262, 10.17, 16.491], [4.223, 3.957, 16.944], [6.165, 2.327, 21.84], [4.386, 7.786, 18.523], [7.791, 2.498, 18.342], [0.909, 1.033, 22.21], [6.199, 1.164, 18.04], [0.827, 7.702, 18.375], [2.629, 6.669, 18.175], [2.646, 8.051, 16.617], [1.068, 4.292, 14.827], [0.876, 2.397, 18.425], [7.914, 6.284, 22.228], [9.666, 7.581, 21.849], [4.414, 3.473, 22.27], [4.417, 4.917, 20.744], [2.664, 1.078, 20.258], [0.91, 5.166, 18.559], [4.417, 6.283, 22.219], [7.848, 7.654, 17.952], [2.251, 5.358, 15.0], [6.711, 10.092, 13.949], [2.916, 0.476, 13.695], [4.79, 9.187, 14.431], [7.508, 8.11, 14.939], [2.942, 6.343, 14.118], [2.558, 2.712, 16.611], [6.401, 2.37, 16.164], [7.933, 10.112, 11.504], [8.694, 10.525, 14.887], [6.061, 6.402, 14.474], [2.706, 8.659, 12.722], [7.541, 7.408, 11.59], [2.852, 6.439, 11.462], [2.34, 0.525, 15.106], [9.423, 7.919, 13.707], [4.688, 3.964, 14.952], [1.595, 10.482, 11.514]]}, "run_times": ["melt and quench of 2 cells with the learned potential PET-MAD, 64 runs (162 atoms): 2,547 to 5,842 s each on 4 vCPUs (AMD EPYC, Intel Xeon).", "r²SCAN relaxation, 128 runs (162 atoms): 96 to 943 s each on 16 vCPUs (AMD EPYC, Intel Xeon).", "HSE06 single point, 4 runs (162 atoms): 410 to 901 s each on 16 vCPUs (AMD EPYC, Intel Xeon)."]}